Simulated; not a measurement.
{"material": "amorphous SiO₂/largely crystalline HfO₂ with an oxide layer of 75% Lu and 25% Ge", "family": "dipole layers between amorphous silica and largely crystalline hafnia", "design": {"dopant": "Ge", "codopant": "Lu", "share": 75}, "added_cations_1e14_per_cm2": {"Ge": 1.81, "Lu": 5.44}, "method": "Learned potentials made this structure. NEP89 quenched the two films, and PET-MAD relaxed them, and then, with every mass set to 25 u, melted the middle of the stack at 5000 K, held it at 3200 K for 4.5 ps, cooled it to 1400 K in 9 ps and then to 100 K, and relaxed it. r²SCAN at 500 eV (PAW, Γ point, dipole correction) then relaxed it for up to 12 steps, towards 0.12 eV/Å. Atoms tagged 0 stayed where the potentials put them, and those tagged 2 moved as one body. The undoped stacks' and crystalline oxides' values were calculated beforehand in the DFT code, with the same PAW files. A threshold shift is the vacuum step of a blank, which is the same stack with a layer of HfO₂, less this stack's.", "check_against_measurements": "This method missed its check: for six elements, differences between mean shifts were 0.32 V off, where 0.25 was allowed and predicting no change gives 0.44. That supports a large change's direction, and not its size. The other quantities are unchecked. No measured shift was compared for Ge. No measured shift was compared for Lu.", "limits": "There is no silicon channel, gate metal or fixed charge, and the layer was put at the interface by hand. The potentials have no explicit long-range electrostatics. PET-MAD's energies favour large dipoles more than r²SCAN's do, so it probably exaggerates differences between layers. The slab's free faces can set its gap. The melt's height is fixed by an assumed volume for each oxide, which the added thickness mostly repeats.", "note": "This is one small glass. Its step scatters from glass to glass by 0.6 to 1.2 V, depending on the layer, so only the mean of many is a prediction. A state's shares are as the DFT code divides it among the atoms, and another division would give other shares.", "zero_of_the_shifts": "The blank only adds HfO₂ to HfO₂, which should shift nothing, yet its vacuum step lies 0.26 ± 0.05 V from that of the stack with no layer, for an unknown cause. So the zero of these shifts is unsure by about that much, and those from the blank were mostly more negative than the measured ones. This layer's mean shift is negative from the blank and positive from the stack with no layer, so the calculation doesn't show which way it moves a threshold.", "threshold_shift_of_all_cells_V": {"mean": -0.256, "standard_error": 0.082, "cells": 127, "mean_from_the_stack_with_no_layer": 0.015}, "r2SCAN": {"vacuum_step_hafnia_less_silica_eV": -1.938, "slab_gap_eV": 3.666, "highest_filled_state_shares": {"Si": 0.04, "O": 0.87, "Hf": 0.0, "Lu": 0.09, "Ge": 0.0}, "lowest_empty_state_shares": {"Si": 0.01, "O": 0.48, "Hf": 0.39, "Lu": 0.03, "Ge": 0.09}, "threshold_shift_V": 0.52, "largest_force_left_eV_per_angstrom": 0.114, "dopants": {"Ge": {"effective_coordination_number": 3.95, "oxygen_bond_angstrom": 1.755, "share_of_its_oxygens_on_Si": 0.25, "share_of_its_oxygens_on_Hf": 0.5}, "Lu": {"effective_coordination_number": 5.19, "oxygen_bond_angstrom": 2.198, "share_of_its_oxygens_on_Si": 0.36, "share_of_its_oxygens_on_Hf": 0.64}}, "Si_O_Si_bridges": 42, "oxygens_on_one_Si": 12, "O_O_bonds": 0}, "structure_from_the_learned_potentials": {"cell_angstrom": [10.5, 10.5, 29.0], "elements": "Si O O Si Si Si Si O O Si Si O Si O O O O O O Si O O Si O O O O Si O Si O Si O O O O O O Si O O O Si O Si O Si Si O Si O Si Si O O Si O O O O O O O Si O Si O O O O O O O O O Hf Hf Hf O O O Hf O Hf O Hf O Hf Hf Hf O O O Hf O O Hf Hf O O Hf Hf O O O Hf O O Hf O O Hf O O O O O Hf Hf O O Hf O O Hf O O Hf Hf O O O O O O O O O O O Hf O O O O Lu Ge O O O Ge O O O Lu Lu Lu O O O Lu O O O Lu", "tags": "000110000011010101110110011001011111011101001111100011011110010010101010121212222212222122112112112121211122111211212122112212222111211211211122111111111111111111111", "positions_angstrom": [[0.76, 0.581, 6.007], [4.452, 4.374, 8.173], [8.65, 3.185, 6.896], [4.518, 2.568, 10.942], [9.712, 4.653, 10.678], [4.683, 7.5, 6.707], [5.706, 1.906, 6.1], [0.191, 9.733, 6.714], [2.17, 0.05, 5.355], [8.631, 1.666, 6.307], [6.115, 7.028, 10.631], [4.54, 7.216, 10.377], [9.533, 9.768, 7.857], [2.313, 10.214, 17.982], [4.379, 6.017, 6.094], [0.2, 3.583, 11.392], [1.183, 1.844, 6.933], [10.175, 8.792, 11.466], [8.313, 4.405, 11.458], [3.634, 7.612, 14.142], [5.341, 3.475, 5.835], [5.738, 10.225, 9.58], [6.745, 4.267, 11.828], [3.704, 10.429, 7.61], [3.813, 7.754, 8.063], [3.444, 6.032, 14.236], [10.326, 6.169, 10.835], [9.352, 4.511, 7.5], [2.787, 3.875, 6.196], [0.766, 7.51, 14.567], [4.206, 8.718, 5.716], [5.661, 3.552, 14.773], [10.37, 9.999, 9.215], [4.603, 7.934, 15.475], [8.689, 4.309, 14.816], [4.292, 8.342, 12.929], [7.197, 1.58, 5.557], [6.708, 8.382, 11.3], [3.205, 4.349, 9.243], [6.19, 5.777, 11.632], [8.646, 0.603, 7.55], [3.634, 3.943, 10.735], [1.56, 3.396, 7.144], [2.054, 3.38, 8.689], [3.195, 7.248, 9.513], [7.57, 7.4, 14.658], [0.628, 7.485, 11.365], [0.288, 2.273, 12.359], [1.959, 7.873, 10.451], [7.62, 7.162, 7.855], [9.89, 1.242, 5.314], [4.726, 0.668, 8.64], [6.71, 10.004, 10.913], [1.634, 2.537, 13.228], [8.622, 8.436, 7.852], [9.843, 10.202, 10.728], [7.05, 6.762, 9.321], [4.02, 1.648, 9.687], [4.206, 1.764, 12.237], [9.582, 4.357, 9.096], [0.354, 4.46, 6.865], [8.25, 10.424, 10.572], [4.675, 0.869, 5.38], [4.265, 4.461, 6.549], [6.357, 3.864, 13.35], [3.661, 10.243, 5.985], [2.538, 5.807, 9.241], [8.454, 5.859, 7.271], [0.9, 7.169, 12.966], [5.608, 1.663, 7.717], [6.062, 3.144, 10.869], [6.298, 7.531, 6.968], [5.012, 8.711, 20.029], [6.55, 1.636, 23.684], [10.272, 10.123, 18.005], [5.112, 1.635, 22.158], [2.896, 3.586, 19.578], [10.367, 5.13, 22.154], [6.224, 10.384, 21.871], [8.994, 5.129, 23.622], [3.698, 6.89, 21.678], [10.362, 1.634, 22.155], [9.731, 1.604, 19.885], [5.109, 8.636, 22.163], [3.696, 10.388, 21.675], [7.697, 10.383, 23.256], [8.956, 3.374, 21.67], [3.696, 6.969, 19.537], [7.7, 6.882, 23.256], [7.7, 3.379, 23.254], [10.161, 5.187, 20.098], [2.217, 8.34, 14.769], [3.738, 8.64, 23.636], [1.119, 8.602, 18.522], [5.276, 6.894, 18.16], [8.95, 6.884, 21.671], [3.664, 0.01, 19.543], [8.982, 10.202, 19.563], [1.298, 8.635, 23.683], [9.26, 4.803, 17.575], [2.447, 6.884, 23.26], [9.242, 3.551, 19.279], [6.233, 3.383, 21.862], [4.377, 3.456, 18.279], [7.414, 10.439, 18.316], [0.859, 5.186, 17.413], [0.983, 3.382, 21.863], [6.555, 5.13, 23.683], [7.438, 1.234, 16.743], [2.454, 1.636, 19.518], [4.755, 5.081, 20.128], [2.449, 3.382, 23.257], [0.687, 6.094, 15.337], [7.724, 8.364, 19.775], [0.976, 6.884, 21.87], [2.599, 4.757, 16.539], [0.974, 10.385, 21.869], [5.976, 3.472, 19.432], [2.445, 10.386, 23.26], [8.99, 8.634, 23.626], [0.693, 3.348, 15.799], [3.413, 9.61, 16.309], [3.74, 1.635, 23.632], [3.705, 3.381, 21.674], [6.289, 8.643, 18.422], [6.225, 6.885, 21.872], [1.303, 5.132, 23.683], [10.361, 8.635, 22.156], [5.116, 5.132, 22.159], [6.368, 2.284, 15.507], [5.161, 1.652, 20.067], [10.199, 8.567, 20.06], [8.946, 10.385, 21.669], [2.496, 8.648, 19.967], [7.48, 2.648, 18.336], [6.55, 8.634, 23.686], [0.846, 3.405, 18.51], [2.758, 7.656, 17.538], [1.297, 1.638, 23.684], [7.974, 7.658, 17.263], [8.9, 6.669, 19.45], [2.302, 5.516, 19.115], [3.744, 5.133, 23.628], [8.99, 1.629, 23.629], [4.059, 3.267, 14.668], [3.338, 1.375, 13.999], [9.663, 2.939, 15.038], [7.556, 9.98, 15.572], [0.139, 0.913, 11.467], [9.297, 1.736, 16.33], [8.446, 8.478, 15.695], [4.609, 10.437, 14.924], [6.35, 0.126, 12.328], [5.891, 4.842, 15.787], [4.216, 6.02, 16.486], [7.834, 5.631, 16.061], [1.0, 1.399, 17.389], [4.821, 10.011, 17.794], [7.594, 4.967, 19.581], [0.014, 6.966, 18.08], [2.133, 4.375, 14.487], [10.147, 8.538, 15.196], [2.172, 0.655, 15.73], [9.612, 2.126, 13.492], [6.018, 9.239, 13.814]]}, "structure_after_r2SCAN": {"cell_angstrom": [10.5, 10.5, 29.0], "elements": "Si O O Si Si Si Si O O Si Si O Si O O O O O O Si O O Si O O O O Si O Si O Si O O O O O O Si O O O Si O Si O Si Si O Si O Si Si O O Si O O O O O O O Si O Si O O O O O O O O O Hf Hf Hf O O O Hf O Hf O Hf O Hf Hf Hf O O O Hf O O Hf Hf O O Hf Hf O O O Hf O O Hf O O Hf O O O O O Hf Hf O O Hf O O Hf O O Hf Hf O O O O O O O O O O O Hf O O O O Lu Ge O O O Ge O O O Lu Lu Lu O O O Lu O O O Lu", "tags": "000110000011010101110110011001011111011101001111100011011110010010101010121212222212222122112112112121211122111211212122112212222111211211211122111111111111111111111", "positions_angstrom": [[0.76, 0.581, 6.007], [4.452, 4.374, 8.173], [8.65, 3.185, 6.896], [4.586, 2.613, 10.881], [9.751, 4.683, 10.658], [4.683, 7.5, 6.707], [5.706, 1.906, 6.1], [0.191, 9.733, 6.714], [2.17, 0.05, 5.355], [8.631, 1.666, 6.307], [6.127, 7.054, 10.619], [4.552, 7.212, 10.364], [9.533, 9.768, 7.857], [2.43, 10.246, 17.866], [4.379, 6.017, 6.094], [0.242, 3.624, 11.381], [1.183, 1.844, 6.933], [10.198, 8.813, 11.457], [8.361, 4.458, 11.441], [3.75, 7.619, 14.044], [5.341, 3.475, 5.835], [5.749, 10.24, 9.572], [6.794, 4.307, 11.76], [3.704, 10.429, 7.61], [3.813, 7.754, 8.063], [3.56, 6.04, 14.13], [10.361, 6.2, 10.786], [9.352, 4.511, 7.5], [2.787, 3.875, 6.196], [0.875, 7.534, 14.483], [4.206, 8.718, 5.716], [5.754, 3.557, 14.689], [10.419, 9.969, 9.183], [4.718, 7.935, 15.375], [8.809, 4.294, 14.663], [4.389, 8.387, 12.847], [7.197, 1.58, 5.557], [6.731, 8.414, 11.27], [3.203, 4.357, 9.235], [6.229, 5.821, 11.637], [8.646, 0.603, 7.55], [3.651, 3.958, 10.726], [1.56, 3.396, 7.144], [2.054, 3.38, 8.689], [3.206, 7.255, 9.501], [7.722, 7.458, 14.523], [0.658, 7.514, 11.315], [0.376, 2.271, 12.274], [1.98, 7.916, 10.409], [7.62, 7.162, 7.855], [9.89, 1.242, 5.314], [4.726, 0.668, 8.64], [6.76, 10.033, 10.868], [1.745, 2.528, 13.106], [8.622, 8.436, 7.852], [9.887, 10.207, 10.681], [7.06, 6.766, 9.319], [4.031, 1.67, 9.67], [4.381, 1.795, 12.188], [9.582, 4.357, 9.096], [0.354, 4.46, 6.865], [8.298, 10.424, 10.486], [4.675, 0.869, 5.38], [4.265, 4.461, 6.549], [6.421, 3.859, 13.265], [3.661, 10.243, 5.985], [2.539, 5.816, 9.246], [8.454, 5.859, 7.271], [0.982, 7.184, 12.896], [5.608, 1.663, 7.717], [6.11, 3.226, 10.754], [6.298, 7.531, 6.968], [5.118, 8.769, 19.902], [6.628, 1.693, 23.549], [10.38, 10.167, 17.875], [5.19, 1.692, 22.024], [3.025, 3.644, 19.421], [10.445, 5.187, 22.019], [6.302, 10.441, 21.737], [9.073, 5.186, 23.488], [3.776, 6.947, 21.544], [10.44, 1.691, 22.02], [9.836, 1.649, 19.762], [5.188, 8.693, 22.029], [3.774, 10.445, 21.541], [7.775, 10.44, 23.121], [9.034, 3.432, 21.536], [3.794, 7.019, 19.404], [7.778, 6.94, 23.122], [7.779, 3.437, 23.119], [10.254, 5.242, 19.962], [2.335, 8.33, 14.688], [3.817, 8.697, 23.501], [1.228, 8.65, 18.41], [5.39, 6.93, 18.056], [9.028, 6.942, 21.537], [3.78, 0.057, 19.403], [9.091, 10.249, 19.431], [1.376, 8.692, 23.548], [9.365, 4.853, 17.436], [2.525, 6.942, 23.126], [9.361, 3.593, 19.136], [6.311, 3.44, 21.728], [4.524, 3.544, 18.117], [7.506, 10.488, 18.227], [0.962, 5.246, 17.302], [1.062, 3.439, 21.728], [6.634, 5.188, 23.549], [7.538, 1.269, 16.652], [2.582, 1.7, 19.336], [4.838, 5.129, 19.999], [2.527, 3.439, 23.123], [0.768, 6.121, 15.252], [7.834, 8.404, 19.648], [1.054, 6.941, 21.735], [2.691, 4.79, 16.434], [1.052, 10.443, 21.735], [6.098, 3.54, 19.299], [2.523, 10.443, 23.125], [9.069, 8.692, 23.492], [0.806, 3.346, 15.678], [3.529, 9.625, 16.2], [3.818, 1.692, 23.498], [3.783, 3.438, 21.54], [6.399, 8.677, 18.307], [6.303, 6.942, 21.738], [1.382, 5.189, 23.549], [10.439, 8.692, 22.021], [5.194, 5.189, 22.025], [6.478, 2.301, 15.413], [5.249, 1.722, 19.932], [10.308, 8.628, 19.933], [9.025, 10.442, 21.535], [2.597, 8.697, 19.858], [7.596, 2.688, 18.229], [6.629, 8.691, 23.552], [0.945, 3.454, 18.39], [2.877, 7.681, 17.441], [1.376, 1.695, 23.55], [8.083, 7.684, 17.144], [8.993, 6.71, 19.302], [2.395, 5.569, 19.008], [3.822, 5.19, 23.494], [9.068, 1.686, 23.494], [4.151, 3.279, 14.611], [3.449, 1.371, 13.908], [9.775, 2.925, 14.933], [7.677, 10.015, 15.501], [0.206, 0.933, 11.361], [9.395, 1.764, 16.256], [8.582, 8.523, 15.602], [4.744, 10.458, 14.847], [6.481, 0.176, 12.291], [6.028, 4.856, 15.68], [4.347, 6.012, 16.388], [7.981, 5.664, 15.87], [1.126, 1.438, 17.269], [4.939, 10.049, 17.68], [7.694, 5.025, 19.441], [0.124, 7.022, 17.96], [2.235, 4.383, 14.374], [10.277, 8.584, 15.108], [2.253, 0.626, 15.601], [9.734, 2.048, 13.428], [6.154, 9.242, 13.73]]}, "run_times": ["melt and quench of 2 cells with the learned potential PET-MAD, 64 runs (165 atoms): 2,014 to 6,081 s each on 4 vCPUs (AMD EPYC, Intel Xeon).", "r²SCAN relaxation, 128 runs (165 atoms): 111 to 1,196 s each on 16 vCPUs (AMD EPYC, Intel Xeon).", "HSE06 single point, 4 runs (165 atoms): 721 to 975 s each on 16 vCPUs (AMD EPYC, Intel Xeon)."]}